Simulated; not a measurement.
{"formula": "TaFe6P4", "space_group": "P-6m2", "property": "magnetic ground state among collinear orders", "method": {"name": "r²SCAN", "program": "dft", "known_error": "On metals of V to Ni other than oxides and halides in our tests, it told rightly whether a magnet has a net moment or is an antiferromagnet in 82 of 96, made strong magnets' net moments 14% too large on average, and gave moments to 13 of 22 that have no magnetic order. Its competing phases and elements may have used any of our builds. Put on one zero, their energies agreed within 0.13 meV per atom in nine of ten, but about one magnetic run in fifty ended in another state."}, "notes": ["The moments are spins alone, and a site's is that within a sphere whose radius is about 0.4 of its atom's shortest bond.", "A label such as Fe1 counts that element's sites, in the structure's order.", "The values with spin–orbit coupling rest on a further run, with no atom moved and the spins started along c. All the others leave it out.", "r²SCAN puts the magnetic metals Cr, Fe and Co too low in energy beside many of their compounds, so one that has been made can seem unstable, most of all where that element is among its competing phases.", "Plain r²SCAN's moments in the antiferromagnetic metals that we tested were about right where the measured ones are large, but 1 to 2 μB too high where those are about 2 μB or less. Plain r²SCAN also gives moments, small or large, to many metals that have no magnetic order."], "caution": "Some of these results are doubtful; see the notes after them.", "structure": {"cell": {"a": 6.519, "c": 3.478}, "sites": [["Ta", "1a", 0, 0, 0], ["Fe", "3j", 0.5397, 0.4603, 0], ["Fe", "3k", 0.1994, 0.8006, 0.5], ["P", "1c", "1/3", "2/3", 0], ["P", "3k", 0.8189, 0.1811, 0.5]], "relaxed_in": "r²SCAN", "starting_structure": "a guess, made by putting other elements into another crystal's structure, and relaxing or resizing it with learned potentials"}, "values": {"magnetic_order": "antiferromagnetic", "kind_of_order_is_decided_in_this_method": true, "net_moment_μB_per_formula_unit": 0.0, "site_moments_μB": {"Ta": [0.21, -0.21], "Fe1": [2.06, -2.06], "Fe2": [1.24, -1.24], "P1": [0.04, -0.04]}, "with_spin_orbit": {"sizes_of_spin_moments_μB": {"Ta": 0.21, "Fe": {"from": 1.23, "to": 2.05}}}, "without_it_on_the_same_k_points": {"sizes_of_spin_moments_μB": {"Ta": 0.21, "Fe": {"from": 1.24, "to": 2.06}}}, "list_of_orders": [{"order": "spins opposed in none of the Fe1–Fe1 pairs at 2.51 Å, none of the Fe2–Fe2 pairs at 2.64 Å and all of the Fe1–Fe2 pairs at 2.67 Å", "energy_meV_per_magnetic_atom": 0}, {"order": "the ground state's order (spins opposed in none of the Fe1–Fe1 pairs at 2.51 Å, none of the Fe2–Fe2 pairs at 2.64 Å and half of the Fe1–Fe2 pairs at 2.67 Å)", "energy_meV_per_magnetic_atom": 0.5}, {"order": "spins opposed in none of the Fe1–Fe1 pairs at 2.51 Å, none of the Fe2–Fe2 pairs at 2.64 Å and 2/3 of the Fe1–Fe2 pairs at 2.67 Å", "energy_meV_per_magnetic_atom": 2.6}]}, "ground_state": {"method": "r²SCAN", "program": "dft", "energy_above_hull_meV_per_atom": 88}, "notes_on_the_results": {"notes": ["By their coarse meshes of k-points, the list's energies can be several meV off.", "Spins are parallel out to 2.62 Å, and opposed in half of the Fe1–Fe2 pairs at 2.69 Å and in all of the Fe1–Fe1 pairs at 3.48 Å. The spins form (001) layers 1.7 Å apart, two up and two down.", "This is the lowest state found from 21 collinear starts. The list's distances and energies, per Fe, are from rougher runs with fewer k-points, on the structure relaxed from parallel spins. With the two compared states relaxed and with the full k-points, this state lies 5.3 meV per Fe below the state that parallel spins led to. The order that is lowest in the list ends 5.3 meV per Fe above this one. Some spins of a parallel start turned over by themselves, so there is no relaxed parallel state to compare with. The list leaves out further states, from +27 up.", "In its magnetic order, a distortion shifts atoms by up to 0.06 Å, which is averaged out in the structure that is given."]}}